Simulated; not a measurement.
{"formula": "Sr6RhPt", "space_group": "P-31c", "property": "optical response and colour of a metal", "method": {"name": "r²SCAN", "program": "dft", "known_error": "In our tests on 21 metals, its reflectance near 633 nm missed the measured one by 4 percentage points in the median, but by 19 to 28 in copper, TiN and AuAl₂, and in an earlier test by 38 in VN."}, "notes": ["The spectrum is that of independent particles, without local fields or spin–orbit coupling. The free electrons' damping isn't calculated, but taken as 0.1 eV. The transitions between bands are smeared by 0.1 eV, and their lifetimes, which would smooth peaks and dips, are left out.", "A reflectance is a flat surface's at normal incidence, and the colour is that of its mirror reflection in daylight. They and ε are means over polarisations. The film is free-standing and has that mean ε, and the sunlight is AM1.5G. The sphere is far smaller than the wavelength, and a value for a range is a mean over photon energy.", "The lowest plasmon is taken as the first energy at which ε₁ rises through zero with an ε₂ under 2, or under 5 if that zero is sharp. The strongest peak of energy loss can lie far higher."], "values": {"unscreened_plasma_energy_of_free_electrons_eV": 2.01, "least_unscreened_plasma_energy_over_polarisations_eV": 1.91, "polarisation_of_plasmon_and_onset": "along c", "lowest_plasmon_eV": 5.43, "interband_onset_eV": null, "reflectance_percent": {"450 nm": 46, "550 nm": 50, "633 nm": 57, "650 nm": 57}, "permittivity_at_633_nm": {"ε1": -5.4, "ε2": 8.5}, "interband_ε2": {"0.5 eV": 56, "0.75 eV": 34, "1 eV": 25, "1.25 eV": 20, "1.5 eV": 13, "2 eV": 8.0, "3 eV": 4.2, "5 eV": 2.6}, "plasmonic_quality_−ε1/ε2_at_633_nm": 0.63, "colour_CIELAB": {"L*": 77, "a*": 4, "b*": 6, "C*": 7}, "sunlight_absorbed_by_an_opaque_piece_percent": 43, "daylight_through_a_10_nm_film_percent": 51, "width_of_hyperbolic_range_eV": 0.0, "absorption_of_a_small_sphere_in_water_um2_per_um3": {"400 to 700 nm": 44, "700 to 1350 nm": 8.9}, "mean_interband_ε2_from_800_to_2500_nm": 27}, "structure": {"cell": {"a": 7.366, "c": 14.195}, "sites": [["Sr", "12i", 0.0112, 0.3319, 0.123], ["Rh", "2b", 0, 0, 0], ["Pt", "2c", "1/3", "2/3", 0.25]], "relaxed_in": "r²SCAN", "starting_structure": "a calculated one from the Alexandria database"}, "ground_state": {"method": "r²SCAN", "program": "dft", "energy_above_hull_meV_per_atom": 1, "magnetic_order": "none"}, "notes_on_the_results": {"notes": ["The free electrons' plasma energy is 2.01 eV (1.9 across c and 2.2 along c). The plasmon is given for light polarised along c, where the crystal conducts best. That polarisation's ε₁ first rises through zero at 4.71 eV, but with an ε₂ of 2.2 that is too damped to count as a plasmon. With such a loss a zero counts only if its width is under a fifth of its energy, and this one's width is 1.29 eV. The lowest zero that is sharp, or has little loss, is the plasmon at 5.43 eV. By axis, the lowest plasmons are: 5.43 eV across c and 5.43 eV (a zero at 4.71 eV is too damped) along c.", "Up to 8 eV, the mean ε₂ of the transitions between bands has a local peak of 2.2 at 6.3 eV. For light polarised along c, the ε₂ of the transitions between bands is already over 1 at 0.3 eV, the lowest energy that is looked at, so no onset is given. A clear window, in which it stays under 1 just above the plasmon, is looked for only where the plasmon lies under 5 eV.", "At 633 nm, depending on the polarisation, it reflects 57% across c and 55% along c, a contrast of 2 points.", "The absorption of a small sphere of it in water has no strong, clear peak between 0.5 and 5 eV. The sphere's plasmon needs ε₁ near −3.5 and a small ε₂.", "From 6.67 eV to 7.88 eV, ε₁ is negative for one polarisation and positive for another, and that is the widest of several such stretches. But to count as hyperbolic it has to be larger in size than ε₂ in both, and no such range is 0.05 eV wide. Within that stretch it comes nearest at 6.95 eV, where ε is 0.21 + 1.6i across c and −0.25 + 1.8i along c."]}, "run_times": {"this_property": ["r²SCAN single point with independent-particle optics (16 atoms, 108 k-points, 349 bands, k·p interpolation between the k-points): 4.7 min on 4 vCPUs (AMD EPYC)."]}}